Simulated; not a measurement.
{"material": "amorphous Hf₄₅Zr₂₃Si₁₈Al₁₄ oxynitride with 23% N", "family": "amorphous high-κ oxides", "design": {"base": "Hf", "second": "Al", "second_percent": 14, "third": "Zr", "third_percent": 23, "fourth": "Si", "fourth_percent": 18, "nitrogen": 23}, "nominal_atomic_percent": {"Al": 5.13, "Hf": 16.48, "N": 14.58, "O": 48.8, "Si": 6.59, "Zr": 8.42}, "method": "One cell of this glass, which learned potentials quenched from the melt and DFT then relaxed. One cell's values scatter about the glass's. Springs kept the hot anions from pairing. So fast a quench leaves more disorder than a real glass has, and the composition may really crystallise or unmix. VASP then calculated the cells in r²SCAN+rVV10 at one k-point, without spin. A cell counts as relaxed if no force is over 0.15 eV/Å. A learned potential proposes how the ions follow a strain or a field, and directions in which it slides are pinned. That can leave one cell's modulus a fifth too high. The moduli are Voigt's averages, an upper bound. Neighbours are counted within 1.32 times the cation's usual distance to its three nearest anions, and their means are over the cations. The mean bond length averages each kind of bond's median. The formation energy is from the elements' crystals and molecules, whose runs had their own cutoff and k-meshes, with no correction. The electrons' responses are plain r²SCAN's. The spectrum is of independent electrons on a finer mesh, with the empty bands raised by HSE06's shift. Tauc's line is fitted where α is 30,000 to 200,000 per cm, and no gap is given where it ends well below the cells' lowest transitions. The index is at 633 nm, from ε∞ in a finite field, with that spectrum's dispersion.", "check_against_measurements": {"summary": "Against measurements on dense films and bulk glasses of oxides and oxynitrides, this method's mean error, and its root-mean-square error in a change, were: density 1% low and 5% (45 cases); Young's modulus 18% low and 21% (29 cases); index 1% high and 3% (34 cases); dielectric constant κ 3% low and 37% (76 cases); Tauc gap 13% low and 23% (31 cases, and 1 with no value). Over amorphous materials of all sorts, they were 1% high and 2% for 50 bond lengths, and 1% high and 13% for 53 coordination numbers. No formation energy or thermal conductivity was compared.", "properties": {"density": {"bar": "met", "least_change_taken_as_resolved": "12%"}, "Young's modulus": {"bar": "missed, with an error in a change of 21% (23% among films), against a bar of 11% and 64% for predicting no change", "least_change_taken_as_resolved": "26%"}, "refractive index": {"bar": "missed, with an error in a change of 4.1% among films, against a bar of 3.5% and 19% for predicting no change", "least_change_taken_as_resolved": "7%"}, "dielectric constant κ": {"bar": "missed, with an error in a change of 37% (45% among films), against a bar of 15% and 90% for predicting no change", "least_change_taken_as_resolved": "57%"}, "Tauc gap": {"bar": "missed, with an error in a change of 23%, against a bar of 9% and 39% for predicting no change", "least_change_taken_as_resolved": "26%"}, "mean bond length": {"bar": "missed, with an error in a change of 2.7% among films, against a bar of 2% and 22% for predicting no change", "least_change_taken_as_resolved": "4%"}, "mean coordination number": {"bar": "missed, with an error in a change of 13% (15% among films), against a bar of 10% and 69% for predicting no change", "least_change_taken_as_resolved": "17%"}}}, "atoms_in_the_cell": {"Al": 5, "Hf": 17, "N": 15, "O": 49, "Si": 6, "Zr": 9}, "density_g_per_cm3": 6.934, "youngs_modulus_gpa": 154.748, "mean_coordination": 5.73, "mean_bond_length_angstrom": 2.048, "formation_energy_ev_per_atom": -2.994, "bulk_modulus_gpa": 139.286, "shear_modulus_gpa": 58.847, "failures": [], "structure_from_the_learned_potential": {"cubic_cell_side_angstrom": 10.761, "positions_angstrom": {"Al": [[5.795, 8.246, 2.167], [2.183, 10.148, 9.57], [1.916, 8.289, 1.052], [1.554, 9.836, 3.674], [4.132, 0.327, 2.075]], "Hf": [[8.467, 7.368, 7.415], [7.997, 1.144, 5.268], [9.342, 8.145, 2.949], [10.542, 5.397, 8.881], [2.927, 6.568, 9.901], [3.385, 7.328, 4.279], [9.167, 4.092, 4.222], [4.984, 9.109, 9.968], [2.015, 4.351, 4.885], [0.155, 5.546, 1.832], [7.181, 5.362, 2.206], [7.272, 10.303, 8.213], [9.636, 8.839, 10.426], [4.92, 5.712, 7.046], [5.433, 3.558, 4.348], [3.532, 5.191, 2.009], [6.433, 6.341, 9.722]], "N": [[0.122, 3.765, 5.397], [0.738, 9.547, 0.156], [2.018, 6.397, 1.01], [8.988, 4.247, 2.134], [5.658, 4.009, 6.297], [3.892, 0.627, 6.472], [9.921, 6.209, 3.696], [9.708, 0.838, 6.578], [7.053, 10.13, 6.108], [1.856, 6.384, 5.185], [3.067, 8.612, 10.355], [3.757, 2.528, 8.633], [10.54, 1.695, 0.928], [0.958, 3.315, 8.366], [10.633, 4.459, 0.007]], "O": [[7.487, 5.076, 0.157], [5.534, 4.598, 8.891], [4.582, 6.989, 2.58], [6.108, 1.354, 7.864], [1.489, 10.159, 7.975], [1.331, 6.53, 8.72], [5.006, 9.698, 1.467], [2.368, 0.281, 1.951], [0.173, 8.85, 4.544], [1.591, 4.553, 2.892], [5.496, 4.177, 2.229], [8.876, 3.605, 8.713], [8.735, 9.552, 1.297], [4.995, 1.541, 0.991], [8.382, 10.029, 3.853], [2.804, 4.512, 9.562], [8.221, 3.061, 6.127], [2.234, 8.467, 2.77], [10.17, 7.396, 1.294], [0.182, 10.384, 2.555], [4.127, 0.396, 3.835], [7.007, 5.97, 7.651], [9.732, 5.789, 6.986], [1.791, 0.968, 10.39], [6.096, 7.759, 0.353], [9.32, 6.973, 9.369], [7.214, 4.717, 4.136], [6.365, 1.841, 4.384], [7.24, 8.291, 8.796], [4.746, 7.317, 5.867], [8.18, 7.787, 5.28], [5.303, 9.472, 7.896], [6.576, 2.626, 10.072], [4.606, 5.528, 0.22], [10.179, 8.403, 6.971], [9.111, 1.974, 3.784], [7.446, 7.385, 2.532], [1.638, 0.481, 4.876], [5.938, 8.913, 4.031], [7.72, 1.57, 1.18], [9.05, 10.171, 9.085], [3.916, 0.08, 9.26], [3.032, 4.642, 6.91], [3.897, 5.108, 4.095], [2.993, 9.106, 5.095], [3.326, 2.687, 4.729], [6.482, 10.678, 10.155], [4.67, 7.035, 8.797], [2.998, 3.386, 0.991]], "Si": [[4.373, 1.086, 8.012], [2.616, 3.676, 8.146], [7.363, 9.107, 4.806], [6.427, 1.283, 0.252], [0.963, 0.307, 1.024], [3.203, 1.077, 4.997]], "Zr": [[8.855, 3.365, 0.268], [10.137, 2.779, 7.038], [0.352, 10.144, 6.453], [1.347, 2.933, 10.556], [9.228, 0.664, 2.229], [4.592, 3.475, 10.422], [0.01, 6.916, 5.462], [4.805, 9.557, 5.959], [6.847, 3.385, 7.796]]}}, "structure_relaxed_by_dft": {"cubic_cell_side_angstrom": 10.726, "positions_angstrom": {"Al": [[5.858, 8.227, 2.112], [2.129, 10.08, 9.516], [1.614, 8.147, 1.015], [1.623, 9.794, 3.597], [4.073, 0.306, 1.995]], "Hf": [[8.437, 7.387, 7.242], [7.962, 1.136, 5.225], [9.437, 8.203, 2.9], [10.426, 5.359, 8.904], [2.947, 6.52, 9.947], [3.408, 7.306, 4.154], [9.088, 4.106, 4.249], [4.907, 9.048, 9.911], [1.979, 4.326, 4.908], [0.157, 5.489, 1.869], [7.016, 5.402, 2.257], [7.378, 10.395, 8.178], [9.432, 8.882, 10.268], [4.86, 5.747, 7.083], [5.364, 3.545, 4.377], [3.48, 5.048, 2.015], [6.667, 6.385, 9.643]], "N": [[0.087, 3.741, 5.436], [0.641, 9.525, 0.024], [2.036, 6.266, 1.06], [8.875, 4.277, 2.171], [5.606, 4.058, 6.314], [3.909, 0.553, 6.41], [9.945, 6.209, 3.689], [9.56, 0.809, 6.646], [7.065, 10.042, 6.069], [1.892, 6.385, 5.144], [2.981, 8.564, 10.364], [3.812, 2.533, 8.549], [10.554, 1.662, 0.99], [0.944, 3.271, 8.383], [10.555, 4.389, 0.048]], "O": [[7.379, 5.038, 0.236], [5.657, 4.657, 8.881], [4.772, 6.86, 2.577], [6.09, 1.333, 7.79], [1.509, 10.186, 7.889], [1.237, 6.52, 8.867], [4.98, 9.635, 1.438], [2.288, 0.161, 1.985], [0.214, 8.84, 4.574], [1.54, 4.412, 2.902], [5.446, 4.064, 2.266], [8.801, 3.659, 8.669], [8.673, 9.485, 1.254], [4.945, 1.502, 0.915], [8.388, 10.028, 3.819], [2.833, 4.477, 9.524], [8.176, 3.06, 6.1], [2.158, 8.338, 2.705], [10.403, 7.449, 1.298], [0.105, 10.162, 2.518], [4.114, 0.532, 3.717], [6.872, 6.204, 7.518], [9.709, 5.822, 6.962], [1.847, 0.94, 10.385], [6.173, 7.753, 0.286], [9.002, 6.726, 9.43], [7.141, 4.755, 4.164], [6.313, 1.842, 4.44], [7.609, 8.469, 8.775], [4.661, 7.307, 5.851], [8.23, 7.771, 5.17], [5.42, 9.378, 7.886], [6.579, 2.588, 10.023], [4.546, 5.447, 0.276], [10.146, 8.461, 7.047], [9.086, 1.977, 3.769], [7.522, 7.402, 2.488], [1.63, 0.49, 4.822], [5.949, 8.89, 3.966], [7.673, 1.526, 1.192], [9.029, 10.537, 9.295], [3.883, 0.027, 9.155], [2.961, 4.663, 6.913], [3.844, 5.081, 4.08], [3.072, 9.133, 4.893], [3.304, 2.692, 4.826], [6.438, 10.615, 10.079], [4.723, 7.04, 8.877], [3.006, 3.295, 0.987]], "Si": [[4.356, 1.055, 7.944], [2.595, 3.638, 8.123], [7.373, 9.082, 4.734], [6.399, 1.234, 0.23], [0.932, 0.242, 0.967], [3.209, 1.057, 4.957]], "Zr": [[8.734, 3.398, 0.333], [10.06, 2.769, 7.077], [0.345, 10.16, 6.395], [1.328, 2.892, 10.569], [9.208, 0.661, 2.213], [4.617, 3.481, 10.376], [0.066, 6.923, 5.447], [4.864, 9.461, 5.959], [6.781, 3.331, 7.76]]}}, "run_times": ["melt and quench on the learned potential PET-MAD-S 1.6 (with VASP's single points, to correct its pressure), 6 runs (98 to 104 atoms): 5,263 to 7,716 s each on 4 vCPUs (AMD EPYC).", "r²SCAN+rVV10 relaxation in VASP, 6 runs (98 to 104 atoms): 469 to 1,911 s each on 16 vCPUs (AMD EPYC).", "r²SCAN response to a field in VASP, 4 runs (98 to 104 atoms): 1,842 to 2,497 s each on 16 vCPUs (AMD EPYC).", "r²SCAN+rVV10 force constants in VASP, 4 runs (98 to 104 atoms): 479 to 687 s each on 16 vCPUs (AMD EPYC, Intel Xeon).", "r²SCAN+rVV10 elastic constants in VASP, 6 runs (98 to 104 atoms): 814 to 1,491 s each on 16 vCPUs (AMD EPYC, Intel Xeon).", "HSE06 levels in VASP, 4 runs (98 to 104 atoms): 234 to 259 s each on 16 vCPUs (AMD EPYC).", "r²SCAN optical spectrum in VASP, 4 runs (98 to 104 atoms): 742 to 1,141 s each on 16 vCPUs (AMD EPYC)."]}